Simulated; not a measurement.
{"series": "A metal's adatom takes a ligand from the terrace and desorbs (the metal and its face: Ta on Ta(110); the atoms of that element that it already has: 3; its other ligands, which are O atoms: 0; the atoms of that element on the cell's terrace: 1)", "what_changes": "the element that it takes", "about": "These values are gathered from the members' own records, and the series may have further members that aren't given here. A pair of members is compared in the methods that have both. The methods disagree on it if two put it in opposite orders, each by more than any stated margin, and it's otherwise too close to tell if one is within that margin. Signs are counted likewise. A percentage is null where the mean size is within the margin. Agreement between methods doesn't show that they're right.", "quantities": [{"quantity": "the barrier to the ligand's uptake, from the lowest earlier minimum, in eV"}, {"quantity": "the reaction energy of the ligand's uptake, to the lowest adsorbed product found, in eV", "methods_and_checks": ["Plane-wave PAW DFT on slabs in the DFT code, with no zero-point terms. A learned potential proposed the structures, r²SCAN+rVV10 converged them, and any other method is a single point on those. This sort of step hasn't been checked against measurements. In a related check of 14 measured bonds of H, O, Cl and I atoms to metals, r²SCAN+rVV10 overbound by a mean 12% (28% in the four with a halogen), where RPBE erred by 5%. RPBE has no dispersion term, so can put a state that dispersion binds, as it does a large adsorbed molecule, far too high. The methods' agreement is therefore also counted without it."]}, {"quantity": "the desorption energy of the lowest adsorbed product found, in eV", "methods_and_checks": ["Plane-wave PAW DFT on slabs in the DFT code, with no zero-point terms. A learned potential proposed the structures, r²SCAN+rVV10 converged them, and any other method is a single point on those. This sort of step hasn't been checked against measurements. In a related check of 14 measured bonds of H, O, Cl and I atoms to metals, r²SCAN+rVV10 overbound by a mean 12% (28% in the four with a halogen), where RPBE erred by 5%. RPBE has no dispersion term, so can put a state that dispersion binds, as it does a large adsorbed molecule, far too high. The methods' agreement is therefore also counted without it."], "agreement": {"margin": 0.03, "all methods but RPBE": {"on_each_pair's_order": {"agree": 3, "disagree": 0}}, "all methods": {"on_each_pair's_order": {"agree": 3, "disagree": 0}}, "rev-vdW-DF2 against r²SCAN+rVV10": {"on_each_pair's_order": {"agree": 3, "disagree": 0}, "mean_difference": -0.643, "mean_absolute_difference_as_percent_of_the_mean_size": 12.5}, "RPBE against r²SCAN+rVV10": {"on_each_pair's_order": {"agree": 3, "disagree": 0}, "mean_difference": -2.53, "mean_absolute_difference_as_percent_of_the_mean_size": 49.3}}}, {"quantity": "the reaction energy, to the product in the gas, in eV", "methods_and_checks": ["Plane-wave PAW DFT on slabs in the DFT code, with no zero-point terms. A learned potential proposed the structures, r²SCAN+rVV10 converged them, and any other method is a single point on those. This sort of step hasn't been checked against measurements. In a related check of 14 measured bonds of H, O, Cl and I atoms to metals, r²SCAN+rVV10 overbound by a mean 12% (28% in the four with a halogen), where RPBE erred by 5%. RPBE has no dispersion term, so can put a state that dispersion binds, as it does a large adsorbed molecule, far too high. The methods' agreement is therefore also counted without it."], "agreement": {"margin": 0.03, "all methods but RPBE": {"on_each_pair's_order": {"agree": 3, "disagree": 0}}, "all methods": {"on_each_pair's_order": {"agree": 3, "disagree": 0}}, "rev-vdW-DF2 against r²SCAN+rVV10": {"on_each_pair's_order": {"agree": 3, "disagree": 0}, "mean_difference": -0.667, "mean_absolute_difference_as_percent_of_the_mean_size": 12.4}, "RPBE against r²SCAN+rVV10": {"on_each_pair's_order": {"agree": 3, "disagree": 0}, "mean_difference": -2.47, "mean_absolute_difference_as_percent_of_the_mean_size": 46.1}}}]}